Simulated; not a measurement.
{"formula": "Ba2In2O5", "space_group": "Ima2", "property": "point defect", "of": {"defect": "interstitial Ba"}, "method": {"name": "HSE06 supercell at one k-point, with the atoms held where r²SCAN left them after a search in PBEsol, and corrected for its size", "program": "VASP 6.6.1, with our DFT code for the band gap and the permittivities, and pydefect 0.10.1 for the correction", "known_error": "This sort of defect wasn't checked systematically, but donors' levels deeper than 0.1 eV were 0.3 eV from measured ones on average, and anion vacancies' 0.5 eV."}, "notes": ["Charges from +2 to 0 were calculated, in a supercell of 90 atoms whose images lie 12.6 Å apart. There, at one mean-value k-point, away from Γ, VASP relaxed six defect structures with PBEsol, and then, with r²SCAN, the best at each charge that the defect held. A relaxation stops, often at its first step in the second functional, once it is predicted to gain under 4 meV more in the first or 8 meV in the second, and that gain is counted. One that runs out of steps may have up to 50 meV left. The size correction (after Kumagai and Oba) uses a static permittivity of 13.0 to 16.7 by axis.", "Only its likeliest places were calculated, so a lower one may have been missed. Only the nearest neighbours are listed, so longer bonds may be left out.", "A shallow level's depth isn't the hybrid's own, since the model takes its mass and permittivity from the study in r²SCAN.", "The remaining notes are on the crystal's structure and ground state.", "The gap of an oxide of Zn, Cd, In or tetravalent Sn in r²SCAN is often half the real one."], "caution": "Some of these results are doubtful; see the notes after them.", "values": {"host_band_gap_eV": 2.19, "stable_charges": [2, 1, 0], "further_charges_may_be_stable": true, "transition_levels": [{"charges": "+2/+1", "above_valence_band_eV": 2.11, "below_conduction_band_eV": 0.08, "kind": "shallow donor"}, {"charges": "+1/0", "above_valence_band_eV": 2.17, "below_conduction_band_eV": 0.02, "kind": "shallow donor"}]}, "structure": {"cell": {"a": 16.709, "b": 6.135, "c": 5.983}, "sites": [["Ba", "8c", 0.1089, 0.0153, 0], ["In", "4a", 0, 0, 0.4952], ["In", "4b", 0.25, 0.5633, 0.0263], ["O", "4b", 0.25, 0.6332, 0.3687], ["O", "8c", 0.0081, 0.7459, 0.2488], ["O", "8c", 0.1371, 0.0537, 0.4742]], "relaxed_in": "r²SCAN", "starting_structure": "a calculated one from the Materials Project"}, "ground_state": {"method": "r²SCAN", "program": "our DFT code", "energy_above_hull_meV_per_atom": 1, "magnetic_order": "none"}, "notes_on_the_results": {"notes": ["VASP then ran HSE06 on three of the defect's structures and on the perfect cell, with the atoms held. Those are the states that were stable in r²SCAN or might become so, and the hybrid hasn't tested any other charge. The valence-band top is the perfect cell's highest level, moved by r²SCAN's step from its k-point to the true top, and the gap of 2.2 eV is HSE06's by our DFT code.", "As the Fermi level rises through the gap, the defect's charge goes from +2 to +1, then 0. (+2/+1) is shallow: no deeper state of its electron was found, and a hydrogen-like model with a calculated band mass of 0.28 free-electron masses binds it by roughly 0.076 eV. (+1/0) is shallow: no deeper state of its electron was found, and a hydrogen-like model with a calculated band mass of 0.28 free-electron masses binds it by roughly 0.019 eV. No negative state was found to be stable in the gap.", "Counting from the valence-band top, the study from r²SCAN's energies, in the same gap, has (+2/+1) shallow, about 0.076 eV from the conduction-band bottom by a hydrogen-like model; (+1/0) shallow, about 0.019 eV from the conduction-band bottom by a hydrogen-like model.", "At a charge of +2, it has 6 O at 2.62 to 2.79 Å and 2 In at 2.95 to 3.05 Å.", "No run was made at a negative charge, since the search stops where PBEsol shows no level of the defect's own for more electrons, so such a state isn't ruled out.", "These further numbers aren't settled. Another state at a charge of +1 isn't counted, since some of the charge is in a band. If it is counted, then by HSE06's own states, at +2 and +1, (+2/+1) lies 0.24 eV inside the conduction band. The energy of so spread an electron depends on the cell. At its one k-point, the perfect crystal's lowest empty level lies 0.56 eV above the conduction-band bottom, and the electron gains up to 0.09 eV by exchange with itself.", "The remaining notes are on the crystal's structure and ground state.", "Learned potentials relaxed some other structures of this formula and put them higher, and DFT didn't calculate them, so one may still be lower."]}, "run_times": {"this_property": ["Our DFT code, r²SCAN single point (18 atoms, 32 k-points): 19 s on 4 vCPUs (Intel Xeon Platinum 8375C).", "Our DFT code, HSE06 single point (18 atoms, 64 k-points): 1.8 min on 16 vCPUs (AMD EPYC).", "Our DFT code, r²SCAN single point with band energies (18 atoms, 64 k-points, bands at 4 k-points): 21 s on 4 vCPUs (AMD EPYC).", "Our DFT code, r²SCAN DFPT Γ-point phonons, permittivity and Born charges with their ground state (18 atoms, 72 k-points, further k-points of its own for the field's response): 2.1 min on 16 vCPUs (Intel Xeon).", "pydefect, finite-size charge corrections, 14 runs: 2 to 5 s each on 4 vCPUs, summing to 35 s.", "Its runs, timed or not, include those on the perfect crystal, and the semilocal search for the defect's structures."]}}